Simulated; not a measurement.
{"formula": "CaNb2O4", "space_group": "Pbcm", "property": "vacancy", "of": {"defect": "O vacancy", "site": ["O", "4d", 0.494, 0.6401, 0.25], "charge": 0}, "method": {"name": "r²SCAN supercell, relaxed in a fixed cell", "program": "dft", "known_error": "In 25 pure metals the vacancy's energy was 0.3 eV from the measured one on average and up to 1.1 eV off, and O's in twelve oxides 0.8 eV and up to 1.9; no alloy or metallic compound was checked, and of magnetic compounds only two oxides, whose O vacancies were 0.3 and 0.9 eV too high."}, "notes": ["It is in a supercell of 112 atoms that repeats every 11.7 Å.", "In the compound the chemical potential of O is at most its element's, and wherever it is lower, the vacancy costs less by as much.", "Only the neutral defect was calculated, though in a crystal with a gap a charged one may cost less.", "An element's sites are numbered in the order in which the structure lists them.", "The remaining notes are on the crystal's structure and ground state.", "The gap in r²SCAN is typically 20 to 30% too narrow, by our tests."], "structure": {"cell": {"a": 5.058, "b": 11.896, "c": 5.844}, "sites": [["Ca", "4d", 0.1914, 0.0038, 0.25], ["Nb", "4c", 0.3441, 0.25, 0], ["Nb", "4d", 0.1596, 0.7463, 0.25], ["O", "4d", 0.4859, 0.8565, 0.25], ["O", "4d", 0.494, 0.6401, 0.25], ["O", "8e", 0.0075, 0.1378, 0.5043]], "relaxed_in": "r²SCAN", "starting_structure": "a measured one from the Crystallography Open Database"}, "values": {"formation_energy_with_its_atom_put_in_its_element_eV": 5.96, "the_same_with_no_atom_moved_eV": 5.98, "element_as": "O₂ molecules", "change_of_net_moment_muB": 0.0}, "ground_state": {"method": "r²SCAN", "program": "dft", "energy_above_hull_meV_per_atom": 0, "magnetic_order": "none"}, "notes_on_the_results": {"notes": ["Of the sites that DFT relaxed, the cheapest is O2.", "Relaxing moves the nearest atoms: 3 Nb by under 0.01 Å on average; 1 Ca by 0.02 Å outwards.", "The crystal's gap in r²SCAN is 1.52 eV, and the vacancy leaves no level deep in it, and no free electrons or holes. Its empty levels lie down to about 0.3 eV under the conduction band, and its filled levels lie in the valence band or near it, so any electrons that it frees lie that low, which doesn't rule out a deep donor.", "A learned potential (PET-OMat) gave DFT its first guesses, and found no other low minimum by pushing the atoms around this vacancy. Also relaxed: O1, 0.05 eV higher (its largest move is O's 0.02 Å); O3, 0.28 eV higher (its largest move is Ca's 0.07 Å)."]}, "run_times": {"this_property": ["The learned potential PET-OMat, relaxations of a supercell with a vacancy (111 atoms, 3 defect positions): 86 s on 16 vCPUs (AMD EPYC).", "r²SCAN relaxation in a fixed cell, 4 runs (6 k-points): from 3.7 min (111 atoms, 5 steps) to 7.0 min (112 atoms, 4 steps) on 16 vCPUs, summing to 22 min.", "r²SCAN single point, 11 runs (111 atoms): from 36 s (6 k-points) to 6.2 min (6 k-points, spin-polarised) on 16 vCPUs (AMD EPYC), summing to 32 min.", "r²SCAN single point, 2 runs (28 atoms): 8 s (24 k-points) and 14 s (64 k-points) on 4 vCPUs (AMD EPYC).", "Together these used 15 vCPU-hours.", "Its runs, timed or not, include those on the perfect crystal, but not any shared ones behind its element's energy."]}}